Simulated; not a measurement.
{"material": "amorphous SiO₂/largely crystalline HfO₂ with an oxide layer of 75% Mo and 25% Ba", "family": "dipole layers between amorphous silica and largely crystalline hafnia", "design": {"dopant": "Mo", "codopant": "Ba", "share": 25}, "added_cations_1e14_per_cm2": {"Ba": 1.81, "Mo": 5.44}, "method": "Learned potentials made this structure. NEP89 quenched the two films, and PET-MAD relaxed them, and then, with every mass set to 25 u, melted the middle of the stack at 5000 K, held it at 3200 K for 4.5 ps, cooled it to 1400 K in 9 ps and then to 100 K, and relaxed it. r²SCAN at 500 eV (PAW, Γ point, dipole correction) then relaxed it for up to 12 steps, towards 0.12 eV/Å. Atoms tagged 0 stayed where the potentials put them, and those tagged 2 moved as one body. The undoped stacks' and crystalline oxides' values were calculated beforehand in the DFT code, with the same PAW files. A threshold shift is the vacuum step of a blank, which is the same stack with a layer of HfO₂, less this stack's.", "check_against_measurements": "This method missed its check: for six elements, differences between mean shifts were 0.32 V off, where 0.25 was allowed and predicting no change gives 0.44. That supports a large change's direction, and not its size. The other quantities are unchecked. No measured shift was compared for Ba. No measured shift was compared for Mo.", "limits": "There is no silicon channel, gate metal or fixed charge, and the layer was put at the interface by hand. The potentials have no explicit long-range electrostatics. PET-MAD's energies favour large dipoles more than r²SCAN's do, so it probably exaggerates differences between layers. The slab's free faces can set its gap. The melt's height is fixed by an assumed volume for each oxide, which the added thickness mostly repeats.", "note": "This is one small glass. Its step scatters from glass to glass by 0.6 to 1.2 V, depending on the layer, so only the mean of many is a prediction. A state's shares are as the DFT code divides it among the atoms, and another division would give other shares.", "zero_of_the_shifts": "The blank only adds HfO₂ to HfO₂, which should shift nothing, yet its vacuum step lies 0.26 ± 0.05 V from that of the stack with no layer, for an unknown cause. So the zero of these shifts is unsure by about that much, and those from the blank were mostly more negative than the measured ones.", "threshold_shift_of_all_cells_V": {"mean": -0.727, "standard_error": 0.089, "cells": 125, "mean_from_the_stack_with_no_layer": -0.458}, "r2SCAN": {"vacuum_step_hafnia_less_silica_eV": 0.209, "slab_gap_eV": 2.599, "highest_filled_state_shares": {"O": 0.95, "Si": 0.0, "Hf": 0.05, "Mo": 0.0, "Ba": 0.0}, "lowest_empty_state_shares": {"O": 0.38, "Si": 0.0, "Hf": 0.05, "Mo": 0.57, "Ba": 0.0}, "threshold_shift_V": -0.976, "largest_force_left_eV_per_angstrom": 0.436, "dopants": {"Ba": {"effective_coordination_number": 5.95, "oxygen_bond_angstrom": 2.7, "share_of_its_oxygens_on_Si": 0.0, "share_of_its_oxygens_on_Hf": 0.23}, "Mo": {"effective_coordination_number": 3.95, "oxygen_bond_angstrom": 1.778, "share_of_its_oxygens_on_Si": 0.0, "share_of_its_oxygens_on_Hf": 0.54}}, "Si_O_Si_bridges": 48, "oxygens_on_one_Si": 0, "O_O_bonds": 0}, "structure_from_the_learned_potentials": {"cell_angstrom": [10.5, 10.5, 31.0], "elements": "O Si Si O O Si Si O O Si O O O O O O Si Si O O O O O Si O O O O O Si O O Si Si Si O O O O O Si O Si O O Si O Si O O O O O O Si Si Si O Si O Si O O O O O Si Si Si O O O O O Hf O O O O O Hf O Hf O Hf O O O O Hf O O O O O Hf O Hf Hf O Hf O O Hf Hf O O O O Hf O O Hf O O Hf Hf O Hf Hf O Hf Hf O O O Hf O O O O Hf O Hf O O Hf Hf O O O O O O O Mo O O O O O O O O O Mo O O O O Mo Mo Ba Ba O O O O Mo Mo O O", "tags": "1000100101101101111100110000111110100111001011001001100111001011001001112222122121212212112222211222212112121122122112121111112121122112221111111111111111111111111111111111", "positions_angstrom": [[2.124, 2.407, 12.916], [0.858, 0.258, 6.759], [0.683, 7.931, 6.411], [0.767, 7.976, 8.041], [6.241, 0.161, 12.315], [5.648, 7.048, 6.666], [1.409, 3.101, 6.824], [4.208, 6.094, 12.511], [6.904, 7.275, 5.613], [3.137, 1.464, 12.055], [0.256, 9.384, 12.295], [8.52, 2.298, 8.287], [7.333, 2.617, 12.746], [4.641, 2.069, 12.291], [2.857, 6.079, 8.131], [2.836, 10.396, 12.365], [2.566, 6.259, 12.322], [6.183, 1.731, 11.945], [9.505, 7.167, 11.382], [1.954, 8.946, 10.347], [10.346, 3.455, 6.566], [1.143, 9.414, 5.877], [9.672, 10.295, 19.184], [9.592, 8.783, 11.33], [4.306, 6.373, 6.01], [8.108, 4.556, 7.065], [7.948, 8.412, 7.698], [8.141, 2.042, 5.813], [8.096, 9.19, 11.777], [7.693, 2.611, 9.627], [8.724, 4.837, 11.952], [2.249, 6.172, 10.725], [5.288, 6.779, 11.495], [8.178, 8.204, 6.077], [6.558, 9.417, 11.332], [1.36, 10.481, 8.282], [1.685, 6.778, 5.883], [2.82, 1.693, 10.471], [6.423, 9.451, 9.725], [2.248, 7.784, 12.75], [8.206, 0.493, 6.367], [6.148, 6.028, 7.814], [8.757, 3.262, 12.187], [6.993, 0.261, 7.462], [10.16, 3.128, 13.037], [1.852, 9.153, 11.975], [1.627, 2.932, 8.411], [8.802, 3.104, 6.89], [9.933, 9.336, 9.843], [5.395, 8.51, 7.395], [6.852, 3.969, 9.316], [8.901, 2.607, 10.718], [4.706, 6.545, 10.004], [9.749, 0.4, 6.881], [2.838, 5.842, 6.537], [2.287, 3.082, 9.842], [8.353, 6.088, 11.033], [6.827, 6.33, 11.529], [6.639, 9.308, 8.13], [1.596, 1.596, 6.191], [1.133, 3.602, 12.446], [2.412, 4.269, 6.251], [5.466, 8.353, 11.903], [6.531, 1.727, 10.344], [9.667, 7.594, 5.888], [8.064, 9.692, 5.372], [3.346, 5.744, 9.614], [0.899, 9.18, 9.132], [7.376, 5.182, 8.382], [8.37, 5.969, 9.406], [1.117, 3.638, 10.835], [3.526, 4.134, 9.762], [4.566, 6.57, 23.816], [4.236, 8.32, 25.627], [3.088, 10.07, 25.201], [7.045, 4.82, 25.581], [8.575, 4.855, 22.27], [9.489, 8.323, 25.625], [7.088, 10.074, 23.622], [4.729, 7.65, 19.312], [0.424, 1.32, 24.095], [4.777, 10.298, 17.631], [5.681, 4.819, 24.103], [1.712, 9.958, 20.477], [3.091, 3.07, 25.199], [1.793, 4.826, 25.577], [9.8, 4.673, 16.636], [7.094, 6.564, 23.62], [3.082, 1.532, 21.374], [10.122, 10.119, 21.133], [4.564, 3.07, 23.808], [4.562, 10.073, 23.817], [9.815, 6.574, 23.812], [1.791, 1.32, 25.567], [9.488, 4.826, 25.628], [3.156, 9.767, 21.727], [4.667, 2.289, 19.338], [8.344, 6.57, 25.204], [5.679, 1.322, 24.106], [9.486, 1.316, 25.623], [8.342, 3.071, 25.21], [6.703, 3.24, 20.677], [1.838, 3.074, 23.615], [1.219, 2.928, 20.859], [4.659, 2.897, 21.296], [7.094, 3.071, 23.623], [2.366, 6.589, 19.461], [9.814, 3.074, 23.819], [0.34, 1.388, 21.969], [8.49, 6.737, 21.71], [9.808, 10.07, 23.806], [7.047, 8.32, 25.573], [9.72, 5.105, 18.849], [1.838, 10.067, 23.614], [1.843, 6.57, 23.615], [8.375, 3.008, 21.693], [5.088, 6.648, 21.107], [4.233, 1.325, 25.627], [6.362, 3.538, 18.706], [3.09, 6.569, 25.203], [0.894, 4.834, 21.998], [6.829, 10.102, 21.435], [1.43, 6.652, 21.399], [4.822, 5.003, 19.25], [9.718, 3.396, 20.248], [8.499, 8.842, 21.583], [0.429, 4.824, 24.1], [7.51, 1.805, 18.414], [1.795, 8.322, 25.572], [4.482, 10.066, 20.278], [0.454, 8.297, 22.027], [8.342, 10.07, 25.203], [7.044, 1.324, 25.582], [3.166, 0.837, 19.162], [5.725, 8.407, 22.04], [4.235, 4.816, 25.622], [0.428, 8.324, 24.097], [5.676, 8.322, 24.103], [1.543, 1.897, 19.213], [5.121, 4.844, 22.036], [2.976, 4.025, 20.605], [5.703, 1.242, 22.063], [5.951, 3.282, 16.653], [3.089, 4.785, 17.171], [3.224, 7.707, 21.638], [4.609, 2.411, 15.885], [6.295, 8.023, 17.215], [7.838, 4.755, 18.542], [10.025, 6.435, 20.381], [8.393, 0.903, 21.431], [8.155, 6.874, 15.168], [2.054, 0.439, 15.08], [1.704, 5.037, 13.011], [4.95, 0.813, 15.131], [6.967, 6.572, 20.574], [2.956, 5.016, 18.88], [1.162, 4.352, 18.899], [9.673, 6.992, 17.782], [3.769, 8.728, 15.446], [8.043, 10.106, 16.64], [9.598, 6.418, 16.082], [5.627, 8.935, 18.506], [1.189, 3.08, 16.015], [6.496, 8.888, 14.86], [3.838, 3.431, 14.764], [9.906, 1.573, 16.978], [7.004, 9.644, 19.415], [2.302, 9.945, 17.664], [8.752, 0.642, 17.849], [3.19, 10.199, 16.148], [0.479, 6.866, 15.184], [3.335, 1.847, 17.05]]}, "structure_after_r2SCAN": {"cell_angstrom": [10.5, 10.5, 31.0], "elements": "O Si Si O O Si Si O O Si O O O O O O Si Si O O O O O Si O O O O O Si O O Si Si Si O O O O O Si O Si O O Si O Si O O O O O O Si Si Si O Si O Si O O O O O Si Si Si O O O O O Hf O O O O O Hf O Hf O Hf O O O O Hf O O O O O Hf O Hf Hf O Hf O O Hf Hf O O O O Hf O O Hf O O Hf Hf O Hf Hf O Hf Hf O O O Hf O O O O Hf O Hf O O Hf Hf O O O O O O O Mo O O O O O O O O O Mo O O O O Mo Mo Ba Ba O O O O Mo Mo O O", "tags": "1000100101101101111100110000111110100111001011001001100111001011001001112222122121212212112222211222212112121122122112121111112121122112221111111111111111111111111111111111", "positions_angstrom": [[2.155, 2.505, 12.959], [0.858, 0.258, 6.759], [0.683, 7.931, 6.411], [0.767, 7.976, 8.041], [6.252, 0.181, 12.32], [5.648, 7.048, 6.666], [1.409, 3.101, 6.824], [4.18, 6.107, 12.48], [6.904, 7.275, 5.613], [3.126, 1.506, 12.121], [0.232, 9.41, 12.279], [8.52, 2.298, 8.287], [7.337, 2.639, 12.738], [4.64, 2.087, 12.324], [2.857, 6.079, 8.131], [2.773, 10.447, 12.413], [2.548, 6.3, 12.32], [6.173, 1.748, 11.969], [9.495, 7.183, 11.366], [1.951, 8.981, 10.35], [10.346, 3.455, 6.566], [1.143, 9.414, 5.877], [10.608, 11.056, 19.418], [9.576, 8.796, 11.316], [4.306, 6.373, 6.01], [8.108, 4.556, 7.065], [7.948, 8.412, 7.698], [8.141, 2.042, 5.813], [8.088, 9.212, 11.77], [7.684, 2.609, 9.631], [8.695, 4.85, 11.919], [2.225, 6.204, 10.719], [5.265, 6.812, 11.487], [8.178, 8.204, 6.077], [6.539, 9.432, 11.344], [1.36, 10.481, 8.282], [1.685, 6.778, 5.883], [2.804, 1.715, 10.524], [6.454, 9.471, 9.72], [2.237, 7.826, 12.737], [8.206, 0.493, 6.367], [6.148, 6.028, 7.814], [8.752, 3.281, 12.173], [6.993, 0.261, 7.462], [10.143, 3.143, 13.012], [1.835, 9.195, 11.978], [1.627, 2.932, 8.411], [8.802, 3.104, 6.89], [9.926, 9.337, 9.825], [5.395, 8.51, 7.395], [6.852, 3.969, 9.316], [8.898, 2.614, 10.708], [4.695, 6.542, 9.99], [9.749, 0.4, 6.881], [2.838, 5.842, 6.537], [2.268, 3.086, 9.864], [8.331, 6.114, 11.024], [6.811, 6.374, 11.514], [6.639, 9.308, 8.13], [1.596, 1.596, 6.191], [1.114, 3.636, 12.467], [2.412, 4.269, 6.251], [5.4, 8.392, 11.822], [6.512, 1.75, 10.36], [9.667, 7.594, 5.888], [8.064, 9.692, 5.372], [3.328, 5.753, 9.626], [0.899, 9.18, 9.132], [7.376, 5.182, 8.382], [8.361, 5.981, 9.397], [1.103, 3.657, 10.849], [3.502, 4.144, 9.772], [5.429, 7.261, 24.029], [5.099, 9.01, 25.84], [3.95, 10.761, 25.414], [7.907, 5.511, 25.794], [9.459, 5.545, 22.495], [10.352, 9.014, 25.837], [7.95, 10.764, 23.834], [5.606, 8.392, 19.461], [1.286, 2.011, 24.307], [5.842, 10.942, 17.724], [6.543, 5.51, 24.315], [2.654, 10.698, 20.725], [3.953, 3.76, 25.411], [2.655, 5.516, 25.79], [10.401, 5.235, 16.755], [7.956, 7.255, 23.832], [3.985, 2.285, 21.655], [11.014, 10.802, 21.365], [5.426, 3.761, 24.021], [5.425, 10.764, 24.029], [10.677, 7.264, 24.024], [2.654, 2.011, 25.78], [10.351, 5.516, 25.84], [4.15, 10.437, 21.937], [5.52, 3.035, 19.511], [9.206, 7.261, 25.417], [6.541, 2.013, 24.319], [10.349, 2.007, 25.835], [9.204, 3.762, 25.422], [7.611, 3.913, 20.842], [2.701, 3.765, 23.828], [2.2, 3.574, 21.316], [5.588, 3.609, 21.476], [7.956, 3.762, 23.836], [3.268, 7.231, 19.647], [10.677, 3.765, 24.032], [1.228, 2.04, 22.221], [9.382, 7.433, 21.946], [10.67, 10.761, 24.019], [7.91, 9.011, 25.786], [10.628, 5.725, 19.121], [2.701, 10.758, 23.827], [2.705, 7.26, 23.827], [9.26, 3.711, 21.89], [5.956, 7.304, 21.234], [5.095, 2.015, 25.84], [7.238, 4.309, 18.877], [3.953, 7.26, 25.415], [1.81, 5.516, 22.214], [7.723, 10.8, 21.666], [2.33, 7.346, 21.601], [5.783, 5.758, 19.545], [10.7, 4.102, 20.501], [9.387, 9.538, 21.816], [1.292, 5.515, 24.313], [8.516, 2.615, 18.587], [2.658, 9.013, 25.784], [5.351, 10.82, 20.424], [1.327, 8.965, 22.221], [9.204, 10.76, 25.416], [7.907, 2.015, 25.795], [3.989, 1.552, 19.368], [6.513, 9.162, 22.232], [5.097, 5.507, 25.834], [1.29, 9.015, 24.309], [6.539, 9.012, 24.315], [2.467, 2.715, 19.552], [6.011, 5.532, 22.238], [3.846, 4.757, 20.763], [6.58, 1.937, 22.263], [6.859, 3.97, 16.818], [4.308, 5.365, 17.407], [4.11, 8.382, 21.816], [5.511, 3.101, 16.059], [7.39, 8.679, 17.485], [8.727, 5.527, 18.835], [10.903, 7.082, 20.593], [9.299, 1.601, 21.669], [9.436, 7.733, 15.258], [3.142, 1.064, 15.164], [1.669, 5.088, 13.013], [5.925, 1.5, 15.33], [7.845, 7.345, 20.824], [3.843, 5.651, 19.066], [2.076, 5.111, 18.709], [10.852, 7.551, 17.92], [4.817, 9.381, 15.65], [9.069, 10.902, 16.847], [10.663, 6.941, 16.261], [6.606, 9.619, 18.7], [2.169, 4.03, 16.215], [7.604, 9.602, 15.175], [4.729, 4.041, 14.864], [10.97, 2.34, 17.218], [7.918, 10.381, 19.652], [3.305, 10.668, 17.823], [9.764, 1.449, 18.059], [4.234, 10.874, 16.301], [1.692, 6.828, 15.467], [4.25, 2.52, 17.213]]}, "run_times": ["melt and quench of 2 cells with the learned potential PET-MAD, 64 runs (172 atoms): 2,215 to 5,011 s each on 4 vCPUs (AMD EPYC, Intel Xeon).", "r²SCAN relaxation, 128 runs (172 atoms): 112 to 2,247 s each on 16 vCPUs (AMD EPYC, Intel Xeon).", "HSE06 single point, 4 runs (172 atoms): 556 to 752 s each on 16 vCPUs (AMD EPYC, Intel Xeon)."]}